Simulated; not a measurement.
{"formula": "Li2UCl6", "space_group": "P-31c", "property": "orbital make-up of the electronic states", "method": {"name": "r²SCAN+rVV10, with Löwdin's projections of the states", "program": "our DFT code", "known_error": "In our tests on 61 crystals, our DFT code and VASP agreed within 0.05 eV on a centre and 1 point on a share nine times in ten, but another choice of orbitals often changes a share by 10 to 60% of itself, and typically moves a centre by 0.1 eV, or by 0.3 for an early metal's d and 0.7 for a metal's p."}, "notes": ["Our DFT code projects the states on free atoms' orbitals, made orthogonal by Löwdin's method, and our own script averages over energy, so counts and shares are approximate.", "A shell's centre is the mean energy of the middle 80% of its filled states, over all its element's atoms, and its marks are the means around their 10% and 90% points. Its count includes its share of the bonds, so a formally empty shell has one too.", "Energies are from the valence-band top, and states are counted down to −12 eV, or −17 for U 6d and Cl 3p. A shell may have gaps between its marks, so its centre is a mean and needn't be a level. Weight in a distant band can pull a mark far out, and the centre too.", "In reality the 5f states of U are much changed by spin–orbit coupling and by correlation, which are left out, so their figures are only a rough guide.", "The shares of the highest filled and the lowest empty state are means over any states that are degenerate with them. Those within 0.3 eV can differ, since a flatter band nearby can outweigh that state.", "The rest of the states lies in shells that aren't named, such as most elements' outer s, or in no orbital, as between the atoms. Most metals' empty p shells aren't projected on, so their neighbours' counts and shares take in part of that weight.", "The d shell of U is wide enough to take in part of the neighbours' states, so its weight in the filled states can be too high.", "The remaining notes are on the crystal's structure and ground state.", "A partly filled 5f shell has several states in r²SCAN, and a calculation can end in one that is up to 0.1 eV per atom above the lowest, with another gap and another ranking of the magnetic orders. In our tests against measurement, r²SCAN bound uranium's fluorides and chlorides too strongly, by 0.06 to 0.24 eV per atom, and most at its highest valences.", "The ground state's moments on uranium are the spins alone, without the orbital moments that spin–orbit coupling brings. The real moments on uranium, and their order, may be quite different, or they may vanish.", "r²SCAN puts the filled 5f levels of uranium too high and the empty ones too low, so the real gap may be much wider than r²SCAN's, as it was by 1.5 to 2 eV in our tests of three dioxides.", "The ground state's two gaps alone don't show whether spin–orbit coupling has inverted the bands.", "With spin–orbit coupling a gap in r²SCAN+rVV10 is usually too narrow, unless the bands are inverted, so it needn't be nearer the real one than the gap without.", "r²SCAN+rVV10 can choose the wrong magnetic order, or give one to a crystal that really has none."], "caution": "The crystal's structure or ground state is in some doubt; see the notes after the results.", "values": {"filled_shells": {"U 6d": {"electrons_per_atom": 2.2, "centre_eV": null, "lower_mark_eV": null, "upper_mark_eV": -3.2}, "U 5f": {"electrons_per_atom": 2.8, "centre_eV": -0.96, "lower_mark_eV": -3.2, "upper_mark_eV": 0.0}, "Cl 3p": {"electrons_per_atom": 5.4, "centre_eV": -3.31, "lower_mark_eV": -4.5, "upper_mark_eV": -2.4}}, "shares_within_0.3_eV_of_the_valence_band_top_percent": {"U 5f": 91, "Cl 3p": 8, "the rest": 1}, "shares_within_0.3_eV_of_the_conduction_band_bottom_percent": {"U 5f": 85, "Cl 3p": 13, "the rest": 2}, "shares_of_the_highest_filled_state_percent": {"U 5f": 89, "Cl 3p": 10}, "shares_of_the_lowest_empty_state_percent": {"U 5f": 85, "Cl 3p": 13, "the rest": 2}, "other_spins_edge_below_the_valence_band_top_eV": 2.26, "other_spins_edge_above_the_conduction_band_bottom_eV": 0.77, "top_and_bottom_have_opposite_spins": false}, "structure": {"cell": {"a": 6.506, "c": 11.765}, "sites": [["Li", "2a", 0, 0, 0.25], ["Li", "2c", "1/3", "2/3", 0.25], ["U", "2d", "2/3", "1/3", 0.25], ["Cl", "12i", 0.0062, 0.3334, 0.129]], "relaxed_in": "r²SCAN+rVV10", "starting_structure": "a guess, made by putting other elements into another crystal's structure, and relaxing or resizing it with learned potentials"}, "ground_state": {"method": "r²SCAN+rVV10", "program": "our DFT code", "energy_above_hull_meV_per_atom": 27, "magnetic_order": "ferromagnetic", "kind_of_order_is_decided_in_this_method": false}, "notes_on_the_results": {"notes": ["Part of U 6d lies far down, among the s bands, which pull its lower mark down to −15.6 eV, and can pull its centre too, which comes out at −6.31 eV, so neither is given as a value.", "The remaining notes are on the crystal's structure and ground state.", "Another structure of this formula, one from the Materials Project in space group P-31m, lies 8 meV per atom below the crystal.", "The magnetic order is undecided, since the lowest states are too close to rank with confidence."]}, "run_times": {"this_property": ["Our DFT code, r²SCAN+rVV10 single point with density of states (18 atoms, 75 k-points, 500-point k-mesh for the density of states, spin-polarised): 62 s on 16 vCPUs (Intel Xeon)."]}}